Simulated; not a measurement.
{"material": "amorphous Sb₁₇Ge₁₅Te₄₇S₂₁", "family": "selector and phase-change alloys", "design": {"base": "Te", "second": "Sb", "second_percent": 17, "third": "Ge", "third_percent": 15, "fourth": "S", "fourth_percent": 21}, "nominal_atomic_percent": {"Ge": 15.0, "S": 21.0, "Sb": 17.0, "Te": 47.0}, "method": "One cell of this glass, which learned potentials quenched from the melt and DFT then relaxed. One cell's values scatter about the glass's. The melts were cooled under a load, which was chosen to bring six trial glasses near their measured densities. So fast a quench leaves more disorder than a real glass has, and the composition may really crystallise or unmix. VASP then calculated the cells in r²SCAN+rVV10 at one k-point, without spin. A learned potential proposes how the ions follow a strain or a field, and directions in which it slides are pinned. That can leave one cell's modulus a fifth too high. The moduli are Voigt's averages, an upper bound. Neighbours are counted within 0.4 Å of the sum of their covalent radii but not across four-membered rings, and their means are over the atoms. The mean bond length averages each kind of bond's median. The formation energy is from the elements' crystals and molecules, with no correction. The electrons' responses are plain r²SCAN's. The spectrum is of independent electrons on a finer mesh, with the empty bands raised by HSE06's shift. Tauc's line is fitted where α is 100,000 to 400,000 per cm. The index is at 1550 nm, from that spectrum alone. The index leaves out the defects' absorption, below the Tauc gap or under 0.25 eV in r²SCAN. A nearly gapless cell's index can be a fifth from the others'.", "check_against_measurements": {"summary": "Against measurements on chalcogenide films and glasses, this method's mean error, and its root-mean-square error in a change, were: density 3% low and 4% (32 cases, and 1 with no value); Young's modulus 14% low and 20% (32 cases); index 7% high and 11% (18 cases); dielectric constant κ 4% high and 24% (8 cases, and 2 with no value); Tauc gap 22% low and 29% (27 cases). Over amorphous materials of all sorts, they were 1% high and 2% for 50 bond lengths, and 1% high and 13% for 53 coordination numbers. Between like materials the Tauc gap did no better than predicting no change. There were too few cases to judge dielectric constant κ. No formation energy or thermal conductivity was compared.", "properties": {"density": {"bar": "met", "least_change_taken_as_resolved": "10%"}, "Young's modulus": {"bar": "missed, with an error in a change of 20%, against a bar of 13% and 44% for predicting no change", "least_change_taken_as_resolved": "22%"}, "refractive index": {"bar": "missed, with an error in a change of 11%, against a bar of 3.5% and 22% for predicting no change", "least_change_taken_as_resolved": "13%"}, "mean bond length": {"bar": "missed, with an error in a change of 2.7% among films, against a bar of 2% and 22% for predicting no change", "least_change_taken_as_resolved": "4%"}, "mean coordination number": {"bar": "missed, with an error in a change of 13% (15% among films), against a bar of 10% and 69% for predicting no change", "least_change_taken_as_resolved": "17%"}}, "failed": {"Tauc gap, between like materials": "an error in a change of 29%, against a bar of 9% and 24% for predicting no change"}}, "atoms_in_the_cell": {"Ge": 15, "S": 21, "Sb": 16, "Te": 46}, "density_g_per_cm3": 4.901, "youngs_modulus_gpa": 16.934, "mean_coordination": 2.551, "mean_bond_length_angstrom": 2.615, "formation_energy_ev_per_atom": -0.054, "static_dielectric_constant": 24.665, "refractive_index": 3.531, "tauc_gap_ev": 0.736, "bulk_modulus_gpa": 13.171, "shear_modulus_gpa": 6.585, "electronic_dielectric_constant": 11.111, "hse06_gap_between_levels_at_gamma_ev": 1.092, "failures": [], "structure_from_the_learned_potential": {"cubic_cell_side_angstrom": 14.569, "positions_angstrom": {"Ge": [[0.481, 6.251, 14.019], [5.969, 3.143, 4.398], [8.812, 12.744, 8.979], [8.665, 10.711, 2.955], [3.22, 12.582, 13.252], [9.163, 5.424, 7.895], [2.306, 12.951, 5.368], [2.836, 8.967, 0.568], [12.9, 12.577, 14.16], [5.288, 13.944, 9.988], [12.776, 3.377, 1.664], [11.122, 0.158, 11.664], [3.395, 5.063, 9.774], [9.51, 1.892, 8.757], [10.949, 14.511, 1.526]], "S": [[14.542, 7.596, 5.663], [10.413, 11.522, 1.883], [11.103, 2.224, 0.675], [13.23, 14.196, 1.032], [5.588, 5.319, 9.354], [2.086, 4.718, 13.901], [5.168, 13.156, 14.189], [13.481, 10.611, 0.501], [5.154, 3.805, 6.367], [3.716, 1.993, 14.197], [0.978, 7.758, 1.042], [4.111, 2.227, 3.539], [5.548, 12.765, 8.099], [8.282, 3.383, 7.594], [3.341, 6.398, 11.598], [14.255, 10.333, 9.655], [12.94, 1.316, 12.15], [1.784, 13.567, 0.096], [14.057, 12.642, 12.276], [8.445, 0.15, 7.854], [6.72, 10.945, 1.886]], "Sb": [[3.808, 0.005, 1.137], [5.494, 7.338, 10.802], [14.266, 9.778, 4.485], [5.275, 0.077, 6.498], [9.135, 8.576, 6.038], [12.413, 11.144, 11.064], [5.716, 9.09, 3.189], [14.205, 12.063, 7.87], [8.998, 3.639, 1.799], [1.297, 2.352, 13.946], [11.363, 9.451, 0.868], [11.951, 3.465, 11.346], [0.232, 6.066, 3.748], [2.935, 3.597, 5.296], [11.88, 7.375, 9.358], [4.623, 4.953, 1.023]], "Te": [[0.431, 7.49, 11.712], [8.662, 8.1, 3.164], [0.596, 2.464, 2.113], [6.525, 10.218, 5.873], [7.254, 1.802, 0.5], [13.566, 0.165, 5.287], [14.551, 4.473, 10.441], [7.652, 14.504, 2.611], [5.09, 7.643, 0.255], [2.478, 0.464, 6.93], [10.217, 9.687, 8.978], [8.526, 12.064, 5.189], [1.806, 5.99, 7.906], [9.793, 5.772, 10.391], [6.448, 4.469, 13.262], [8.158, 1.734, 4.647], [12.354, 8.21, 12.235], [12.273, 10.771, 6.263], [1.903, 10.802, 6.755], [8.852, 5.459, 14.17], [6.59, 10.693, 11.659], [11.028, 14.391, 4.349], [0.346, 2.087, 8.93], [2.97, 10.373, 2.718], [2.649, 10.114, 12.794], [12.649, 5.308, 14.431], [11.758, 4.074, 3.961], [6.695, 5.244, 3.021], [3.086, 6.022, 3.781], [5.585, 1.928, 9.622], [3.787, 7.622, 6.833], [12.191, 8.213, 3.211], [4.367, 9.21, 9.021], [2.863, 13.44, 10.814], [0.491, 13.166, 3.519], [10.356, 12.924, 13.389], [14.107, 3.882, 5.432], [11.466, 13.516, 9.367], [2.951, 2.54, 10.449], [8.9, 9.293, 11.509], [7.486, 13.397, 11.432], [11.153, 6.333, 6.513], [9.079, 1.853, 11.411], [4.657, 12.911, 4.316], [7.222, 6.898, 7.104], [11.983, 2.827, 8.501]]}}, "structure_relaxed_by_dft": {"cubic_cell_side_angstrom": 14.807, "positions_angstrom": {"Ge": [[0.473, 6.595, 14.342], [6.149, 3.244, 4.489], [8.881, 12.761, 9.13], [8.936, 10.899, 3.039], [3.337, 12.843, 13.548], [9.172, 5.334, 7.866], [2.414, 13.25, 5.532], [2.963, 9.18, 0.751], [13.049, 12.822, 14.375], [5.464, 14.201, 10.285], [13.155, 3.453, 1.743], [11.131, 0.19, 11.843], [3.565, 5.079, 9.879], [9.384, 1.761, 8.81], [11.18, 14.775, 1.604]], "S": [[0.055, 7.772, 5.634], [10.733, 11.702, 2.026], [11.459, 2.278, 0.726], [13.461, 14.333, 1.125], [5.763, 5.311, 9.473], [2.147, 5.105, 14.232], [5.126, 13.603, 14.658], [13.609, 10.743, 0.237], [5.181, 3.873, 6.42], [3.594, 2.026, 14.282], [1.029, 8.061, 1.193], [4.364, 2.356, 3.502], [5.542, 13.075, 8.335], [8.202, 3.308, 7.649], [3.452, 6.549, 11.574], [14.435, 10.536, 9.787], [13.035, 1.31, 12.227], [1.69, 13.713, 14.767], [14.237, 12.954, 12.478], [8.653, 14.699, 7.851], [6.963, 11.145, 1.991]], "Sb": [[3.461, 0.149, 1.147], [5.707, 7.33, 10.917], [14.531, 9.95, 4.481], [5.298, 0.256, 6.87], [9.252, 8.577, 6.123], [12.709, 11.35, 11.321], [5.944, 9.293, 3.26], [14.355, 12.208, 7.921], [9.313, 3.632, 1.724], [1.271, 2.782, 14.097], [11.52, 9.644, 0.852], [11.784, 3.298, 11.378], [0.291, 6.201, 3.759], [3.032, 3.65, 5.227], [11.929, 7.286, 9.451], [4.778, 5.032, 1.172]], "Te": [[0.198, 8.064, 12.164], [8.892, 8.293, 3.194], [0.757, 2.519, 2.086], [6.747, 10.401, 5.964], [7.404, 1.905, 0.573], [13.89, 0.119, 5.26], [14.062, 4.875, 10.742], [7.79, 14.801, 2.644], [5.119, 7.733, 0.324], [2.436, 0.487, 7.192], [10.298, 9.701, 9.08], [8.788, 12.237, 5.268], [2.014, 5.829, 7.874], [9.708, 5.809, 10.374], [6.579, 4.595, 13.563], [8.258, 1.717, 4.762], [12.268, 7.801, 12.378], [12.526, 10.799, 6.284], [1.884, 11.014, 6.823], [9.052, 5.476, 14.386], [6.756, 10.628, 11.883], [11.314, 14.538, 4.425], [0.511, 3.103, 9.049], [3.237, 10.657, 2.838], [3.027, 10.311, 13.188], [12.966, 5.36, 14.717], [12.059, 4.076, 4.036], [6.913, 5.323, 3.084], [3.17, 6.153, 3.839], [5.877, 1.927, 10.141], [3.825, 7.826, 7.027], [12.514, 8.331, 3.115], [4.674, 9.316, 9.185], [3.094, 13.437, 11.03], [0.751, 13.469, 3.534], [10.545, 13.205, 13.689], [14.401, 4.008, 5.482], [11.555, 13.451, 9.664], [2.794, 2.641, 10.547], [9.309, 9.688, 11.73], [7.604, 13.374, 11.652], [11.225, 6.2, 6.565], [8.676, 1.572, 11.349], [4.816, 13.374, 4.587], [7.276, 6.846, 6.984], [11.824, 2.492, 8.632]]}}, "run_times": ["melt and quench on a learned NEP in LAMMPS, and an anneal on PET-MAD-S 1.6, 6 runs (98 to 102 atoms): 1,481 to 1,563 s each on 4 vCPUs (AMD EPYC).", "r²SCAN+rVV10 relaxation in VASP, 6 runs (98 to 102 atoms): 431 to 2,203 s each on 16 vCPUs (Intel Xeon).", "r²SCAN response to a field in VASP, 4 runs (98 to 102 atoms): 1,371 to 12,313 s each on 16 vCPUs (AMD EPYC, Intel Xeon).", "r²SCAN+rVV10 force constants in VASP, 3 runs (98 to 102 atoms): 508 to 879 s each on 16 vCPUs (AMD EPYC, Intel Xeon).", "r²SCAN+rVV10 elastic constants in VASP, 6 runs (98 to 102 atoms): 858 to 1,607 s each on 16 vCPUs (AMD EPYC, Intel Xeon).", "HSE06 levels in VASP, 4 runs (98 to 102 atoms): 191 to 247 s each on 16 vCPUs (Intel Xeon).", "r²SCAN optical spectrum in VASP, 4 runs (98 to 102 atoms): 481 to 711 s each on 16 vCPUs (Intel Xeon)."]}